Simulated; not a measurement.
{"formula": "Pm6IrO12", "space_group": "R-3", "property": "altermagnetism and spin splitting", "method": {"name": "r²SCAN", "program": "our DFT code", "known_error": "Its classing of a given order agreed with a second analysis for all 137 antiferromagnets in our tests, so it is as sure as the calculated order and structure."}, "notes": ["These values belong to the calculated collinear order, which may well not be the real one, and another order would have others.", "The class leaves out the moments of the 4f electrons that are held in the core, and so holds only while those have no order of their own.", "The values leave out spin–orbit coupling.", "The remaining notes are on the crystal's structure and ground state.", "Pm is calculated as trivalent, with its 4f electrons held in the core, so their moment and levels are left out. Its PAW file is pslibrary's, regenerated with an added f projector that was set by agreement with VASP.", "With spin–orbit coupling a gap in r²SCAN is usually too narrow, so it needn't be nearer the real one than the gap without.", "The ground state's values with spin–orbit coupling are our DFT code's without it, plus the changes that VASP finds in r²SCAN, since our DFT code can't add it with our PAW files that hold 4f electrons in the core.", "The magnetic orders were compared without spin–orbit coupling, which is strong on Ir, and can change which is lowest.", "r²SCAN can choose the wrong magnetic order, or give one to a crystal that really has none."], "caution": "The crystal's structure or ground state is in some doubt; see the notes after the results.", "structure": {"cell": {"a": 10.06, "c": 9.643}, "sites": [["Pm", "18f", 0.0461, 0.2567, 0.6451], ["Ir", "3a", 0, 0, 0], ["O", "18f", 0.0366, 0.226, 0.4033], ["O", "18f", 0.0425, 0.1817, 0.892]], "relaxed_in": "r²SCAN", "starting_structure": "a calculated one from the Alexandria database"}, "values": {"is_altermagnet_without_4f_moments": false, "largest_spin_moment_within_a_sphere_without_4f_moments_μB": 1.23}, "ground_state": {"method": "r²SCAN", "program": "our DFT code", "energy_above_hull_meV_per_atom": 0, "magnetic_order_without_4f_moments": "antiferromagnetic"}, "notes_on_the_results": {"notes": ["In the calculated order, spins are opposed in 1/3 of the Ir–Ir pairs at 6.64 Å and in 2/3 at 8.66 Å. The real crystal's pattern can be another.", "It isn't an altermagnet, since a translation takes one spin's atoms to the other's, which makes the two spins' bands the same at every k-point. None of the orders that were searched is one.", "The remaining notes are on the crystal's structure and ground state.", "The ground state's band edges weren't searched for again with spin–orbit coupling, so its gap with that may be too wide.", "Without a U, the gap in r²SCAN of a compound with moments on an open d shell can be several times too narrow."]}}